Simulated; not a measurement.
{"material": "amorphous SiO₂/largely crystalline HfO₂ with an oxide layer of 50% B and 50% Ce", "family": "dipole layers between amorphous silica and largely crystalline hafnia", "design": {"dopant": "B", "codopant": "Ce", "share": 50}, "added_cations_1e14_per_cm2": {"B": 3.63, "Ce": 3.63}, "method": "Learned potentials made this structure. NEP89 quenched the two films, and PET-MAD relaxed them, and then, with every mass set to 25 u, melted the middle of the stack at 5000 K, held it at 3200 K for 4.5 ps, cooled it to 1400 K in 9 ps and then to 100 K, and relaxed it. r²SCAN at 500 eV (PAW, Γ point, dipole correction) then relaxed it for up to 12 steps, towards 0.12 eV/Å. Atoms tagged 0 stayed where the potentials put them, and those tagged 2 moved as one body. The undoped stacks' and crystalline oxides' values were calculated beforehand in the DFT code, with the same PAW files. A threshold shift is the vacuum step of a blank, which is the same stack with a layer of HfO₂, less this stack's.", "check_against_measurements": "This method missed its check: for six elements, differences between mean shifts were 0.32 V off, where 0.25 was allowed and predicting no change gives 0.44. That supports a large change's direction, and not its size. The other quantities are unchecked. No measured shift was compared for B. No measured shift was compared for Ce.", "limits": "There is no silicon channel, gate metal or fixed charge, and the layer was put at the interface by hand. The potentials have no explicit long-range electrostatics. PET-MAD's energies favour large dipoles more than r²SCAN's do, so it probably exaggerates differences between layers. The slab's free faces can set its gap. The melt's height is fixed by an assumed volume for each oxide, which the added thickness mostly repeats.", "note": "This is one small glass. Its step scatters from glass to glass by 0.6 to 1.2 V, depending on the layer, so only the mean of many is a prediction. A state's shares are as the DFT code divides it among the atoms, and another division would give other shares.", "zero_of_the_shifts": "The blank only adds HfO₂ to HfO₂, which should shift nothing, yet its vacuum step lies 0.26 ± 0.05 V from that of the stack with no layer, for an unknown cause. So the zero of these shifts is unsure by about that much, and those from the blank were mostly more negative than the measured ones.", "threshold_shift_of_all_cells_V": {"mean": -0.518, "standard_error": 0.064, "cells": 124, "mean_from_the_stack_with_no_layer": -0.257}, "r2SCAN": {"vacuum_step_hafnia_less_silica_eV": 0.32, "slab_gap_eV": 1.295, "highest_filled_state_shares": {"O": 0.95, "Si": 0.0, "Hf": 0.04, "B": 0.0, "Ce": 0.01}, "lowest_empty_state_shares": {"O": 0.05, "Si": 0.0, "Hf": 0.0, "B": 0.0, "Ce": 0.95}, "threshold_shift_V": -1.84, "largest_force_left_eV_per_angstrom": 0.853, "dopants": {"B": {"effective_coordination_number": 2.93, "oxygen_bond_angstrom": 1.376, "share_of_its_oxygens_on_Si": 0.17, "share_of_its_oxygens_on_Hf": 0.75}, "Ce": {"effective_coordination_number": 4.92, "oxygen_bond_angstrom": 2.216, "share_of_its_oxygens_on_Si": 0.22, "share_of_its_oxygens_on_Hf": 0.72}}, "Si_O_Si_bridges": 43, "oxygens_on_one_Si": 9, "O_O_bonds": 0}, "structure_from_the_learned_potentials": {"cell_angstrom": [10.5, 10.5, 29.0], "elements": "O Si O Si O O O Si O O Si Si O O Si Si O Si O Si O O O O O O Si O O Si Si O Si O O O O O O O O O Si O Si Si Si Si O O O O O O O O Si Si O O O O Si Si O O Si O O O O Si O O Hf O Hf O O O O O O O Hf Hf O Hf O O O O O O O O O O O Hf O Hf O O O Hf Hf O Hf O Hf O O O O Hf O O O O O Hf Hf Hf O Hf O Hf O O O O O Hf Hf O Hf Hf Hf O Hf O Hf O O O O B O O O O Ce O O Ce O O Ce B B B O O O Ce", "tags": "1001101011100111000101100011100111001000000110010111100010001011001111101211211111111112221221112222222121112221222121212221111122212112222111221111111111111111111111", "positions_angstrom": [[7.162, 3.834, 11.092], [8.084, 5.656, 6.527], [2.458, 1.23, 7.723], [9.759, 0.956, 12.202], [4.04, 6.349, 9.915], [4.621, 7.228, 5.432], [2.256, 2.656, 9.842], [8.967, 0.831, 7.112], [3.398, 6.689, 12.677], [6.039, 8.0, 10.367], [2.96, 3.473, 11.055], [7.81, 8.662, 6.729], [7.625, 8.585, 8.362], [8.266, 6.662, 10.51], [2.99, 6.328, 11.173], [6.618, 9.221, 9.502], [8.011, 5.58, 8.156], [2.859, 3.557, 5.694], [8.404, 7.239, 6.2], [7.007, 7.154, 11.41], [5.014, 1.647, 7.17], [7.734, 8.219, 12.41], [9.231, 2.204, 11.342], [6.356, 9.006, 6.097], [0.539, 3.223, 7.892], [4.599, 8.04, 7.896], [5.845, 2.96, 10.978], [9.496, 4.46, 10.204], [8.6, 10.482, 19.962], [5.016, 5.669, 5.846], [3.93, 6.607, 8.322], [5.558, 2.111, 12.342], [1.246, 7.341, 9.166], [2.224, 4.886, 11.129], [9.648, 1.973, 6.163], [4.716, 5.544, 7.424], [10.414, 10.408, 11.013], [10.43, 6.488, 8.88], [6.643, 5.344, 5.762], [5.637, 10.237, 8.685], [2.336, 6.854, 8.08], [2.965, 3.714, 7.306], [6.07, 1.26, 8.317], [4.498, 3.799, 10.686], [3.486, 0.331, 15.311], [10.417, 3.417, 6.373], [4.815, 8.59, 6.366], [7.326, 9.774, 12.294], [9.85, 0.458, 8.406], [7.36, 10.132, 10.656], [5.891, 9.967, 13.018], [2.962, 2.606, 12.435], [1.766, 7.324, 10.69], [3.967, 4.629, 5.099], [7.546, 1.38, 7.67], [0.984, 8.976, 8.971], [4.382, 2.647, 13.352], [3.644, 0.997, 6.581], [3.87, 9.921, 6.151], [9.304, 4.615, 6.142], [3.993, 1.768, 14.654], [1.226, 3.705, 5.391], [9.036, 5.788, 9.415], [8.735, 3.746, 11.462], [8.76, 9.914, 6.324], [3.258, 1.998, 5.335], [0.072, 10.126, 9.501], [10.079, 3.185, 15.28], [6.012, 2.081, 9.654], [8.935, 4.351, 12.923], [8.511, 0.196, 12.89], [2.073, 2.758, 8.258], [10.433, 7.835, 18.338], [3.31, 9.16, 22.079], [8.72, 4.748, 14.867], [8.569, 7.796, 20.183], [1.558, 8.045, 22.364], [1.747, 0.127, 19.395], [10.123, 10.38, 17.973], [4.164, 10.34, 16.687], [1.255, 4.755, 13.749], [8.642, 5.294, 20.101], [3.255, 2.708, 18.359], [3.679, 5.358, 17.866], [1.43, 3.8, 18.447], [5.031, 3.884, 18.609], [5.498, 3.482, 16.593], [10.308, 0.132, 23.467], [8.557, 4.23, 23.893], [5.056, 4.229, 23.901], [4.928, 5.342, 20.028], [8.56, 1.424, 23.842], [1.56, 9.484, 23.891], [5.129, 2.568, 20.226], [3.182, 8.028, 18.158], [1.51, 2.539, 20.255], [10.307, 9.16, 22.078], [8.557, 9.482, 23.893], [5.057, 6.673, 23.844], [3.309, 5.38, 23.469], [10.305, 1.383, 21.883], [3.31, 0.129, 23.47], [1.555, 6.674, 23.836], [4.946, 0.118, 19.612], [1.554, 1.425, 23.84], [10.327, 1.097, 19.695], [10.396, 6.457, 19.771], [0.438, 1.287, 13.178], [6.808, 0.13, 23.47], [3.31, 3.91, 22.078], [8.556, 2.794, 22.367], [9.807, 6.413, 15.166], [6.804, 3.911, 22.08], [3.31, 1.383, 21.887], [5.058, 9.481, 23.897], [8.634, 3.878, 18.636], [6.802, 6.634, 21.888], [5.067, 7.836, 20.174], [6.805, 9.162, 22.077], [8.535, 2.512, 20.19], [10.308, 6.632, 21.883], [8.556, 8.045, 22.367], [6.806, 5.379, 23.471], [3.318, 1.332, 19.815], [6.864, 2.414, 18.156], [8.611, 8.93, 18.376], [6.835, 4.892, 18.466], [3.297, 6.656, 19.735], [1.561, 4.232, 23.893], [3.309, 6.633, 21.886], [5.061, 1.424, 23.846], [6.991, 10.223, 18.078], [8.559, 6.671, 23.837], [5.292, 6.034, 14.014], [6.817, 6.391, 19.812], [10.309, 3.908, 22.078], [5.058, 8.043, 22.368], [1.56, 2.794, 22.366], [10.309, 5.38, 23.466], [1.588, 7.726, 20.327], [6.862, 1.054, 19.699], [5.4, 8.03, 14.364], [5.057, 2.793, 22.37], [6.806, 1.385, 21.886], [7.968, 3.585, 16.488], [2.06, 4.405, 16.455], [3.591, 6.016, 15.541], [5.05, 9.205, 13.844], [6.957, 5.544, 14.854], [1.703, 5.273, 19.761], [6.124, 6.118, 12.191], [1.933, 0.593, 15.699], [1.298, 2.621, 14.66], [10.248, 5.052, 18.17], [10.33, 2.542, 18.293], [1.685, 6.494, 14.376], [4.615, 4.154, 13.734], [3.799, 9.746, 14.136], [5.215, 8.993, 18.062], [3.166, 5.233, 16.589], [9.858, 7.692, 15.774], [6.742, 3.14, 16.901], [6.911, 7.623, 18.201], [0.7, 8.168, 15.661], [8.87, 8.35, 16.358], [1.411, 9.318, 17.579]]}, "structure_after_r2SCAN": {"cell_angstrom": [10.5, 10.5, 29.0], "elements": "O Si O Si O O O Si O O Si Si O O Si Si O Si O Si O O O O O O Si O O Si Si O Si O O O O O O O O O Si O Si Si Si Si O O O O O O O O Si Si O O O O Si Si O O Si O O O O Si O O Hf O Hf O O O O O O O Hf Hf O Hf O O O O O O O O O O O Hf O Hf O O O Hf Hf O Hf O Hf O O O O Hf O O O O O Hf Hf Hf O Hf O Hf O O O O O Hf Hf O Hf Hf Hf O Hf O Hf O O O O B O O O O Ce O O Ce O O Ce B B B O O O Ce", "tags": "1001101011100111000101100011100111001000000110010111100010001011001111101211211111111112221221112222222121112221222121212221111122212112222111221111111111111111111111", "positions_angstrom": [[7.32, 3.748, 11.086], [8.084, 5.656, 6.527], [2.458, 1.23, 7.723], [10.016, 0.961, 12.252], [4.041, 6.377, 9.921], [4.621, 7.228, 5.432], [2.333, 2.729, 9.839], [8.967, 0.831, 7.112], [3.399, 6.794, 12.69], [6.093, 8.047, 10.391], [3.049, 3.531, 11.072], [7.81, 8.662, 6.729], [7.625, 8.585, 8.362], [8.318, 6.627, 10.475], [2.999, 6.389, 11.203], [6.659, 9.254, 9.505], [8.011, 5.58, 8.156], [2.859, 3.557, 5.694], [8.404, 7.239, 6.2], [7.096, 7.168, 11.375], [5.014, 1.647, 7.17], [7.894, 8.23, 12.324], [9.502, 2.271, 11.487], [6.356, 9.006, 6.097], [0.539, 3.223, 7.892], [4.599, 8.04, 7.896], [5.933, 2.996, 10.971], [9.547, 4.369, 10.026], [9.396, 10.958, 19.978], [5.016, 5.669, 5.846], [3.93, 6.607, 8.322], [5.65, 2.209, 12.363], [1.243, 7.345, 9.164], [2.28, 4.92, 11.214], [9.648, 1.973, 6.163], [4.716, 5.544, 7.424], [10.582, 10.48, 10.987], [10.43, 6.488, 8.88], [6.643, 5.344, 5.762], [5.637, 10.237, 8.685], [2.336, 6.854, 8.08], [2.965, 3.714, 7.306], [6.07, 1.26, 8.317], [4.588, 3.857, 10.685], [3.891, 0.502, 15.39], [10.417, 3.417, 6.373], [4.815, 8.59, 6.366], [7.549, 9.801, 12.233], [9.85, 0.458, 8.406], [7.503, 10.16, 10.594], [6.144, 10.074, 12.973], [3.082, 2.722, 12.491], [1.763, 7.334, 10.678], [3.967, 4.629, 5.099], [7.546, 1.38, 7.67], [0.984, 8.976, 8.971], [4.518, 2.818, 13.372], [3.644, 0.997, 6.581], [3.87, 9.921, 6.151], [9.304, 4.615, 6.142], [4.232, 1.946, 14.694], [1.226, 3.705, 5.391], [9.063, 5.754, 9.382], [8.911, 3.77, 11.404], [8.76, 9.914, 6.324], [3.258, 1.998, 5.335], [0.12, 10.157, 9.49], [9.882, 2.856, 14.794], [6.008, 2.086, 9.653], [9.217, 4.649, 12.677], [8.753, 0.169, 12.861], [2.073, 2.758, 8.258], [11.157, 8.225, 18.366], [4.129, 9.654, 22.095], [9.362, 4.954, 14.649], [9.346, 8.278, 20.205], [2.377, 8.539, 22.38], [2.547, 0.568, 19.436], [10.934, 10.78, 18.028], [4.608, 10.679, 16.79], [1.058, 4.71, 14.152], [9.452, 5.77, 20.121], [4.067, 3.07, 18.365], [4.215, 5.587, 17.915], [2.287, 4.255, 18.546], [5.802, 4.313, 18.623], [6.321, 3.988, 16.601], [11.128, 0.626, 23.483], [9.376, 4.724, 23.909], [5.875, 4.723, 23.917], [5.686, 5.802, 19.992], [9.379, 1.918, 23.858], [2.379, 9.978, 23.907], [5.965, 3.029, 20.222], [4.028, 8.34, 18.163], [2.312, 3.003, 20.261], [11.126, 9.654, 22.094], [9.376, 9.976, 23.909], [5.877, 7.167, 23.86], [4.128, 5.874, 23.485], [11.124, 1.877, 21.898], [4.129, 0.623, 23.486], [2.374, 7.168, 23.852], [5.755, 0.574, 19.639], [2.373, 1.919, 23.856], [11.129, 1.556, 19.692], [11.193, 6.893, 19.829], [0.77, 1.105, 13.196], [7.627, 0.624, 23.485], [4.13, 4.404, 22.094], [9.375, 3.288, 22.383], [10.262, 6.751, 15.114], [7.623, 4.405, 22.096], [4.129, 1.877, 21.903], [5.878, 9.975, 23.912], [9.464, 4.36, 18.661], [7.622, 7.128, 21.903], [5.871, 8.305, 20.191], [7.625, 9.656, 22.093], [9.366, 2.982, 20.183], [11.127, 7.126, 21.899], [9.376, 8.539, 22.383], [7.626, 5.873, 23.487], [4.115, 1.743, 19.844], [7.717, 2.862, 18.105], [9.379, 9.385, 18.402], [7.619, 5.307, 18.571], [4.072, 7.082, 19.792], [2.38, 4.726, 23.909], [4.128, 7.127, 21.902], [5.88, 1.918, 23.862], [7.766, 10.678, 18.102], [9.378, 7.165, 23.853], [5.776, 6.057, 14.074], [7.612, 6.859, 19.835], [11.128, 4.402, 22.094], [5.877, 8.537, 22.384], [2.379, 3.288, 22.382], [11.128, 5.874, 23.482], [2.387, 8.242, 20.299], [7.679, 1.547, 19.706], [5.769, 8.069, 14.22], [5.876, 3.287, 22.386], [7.626, 1.879, 21.902], [8.786, 4.244, 16.566], [2.629, 4.703, 16.414], [4.205, 6.26, 15.595], [5.384, 9.283, 13.838], [7.54, 5.65, 14.646], [2.488, 5.728, 19.904], [6.226, 6.105, 12.133], [2.312, 0.634, 15.764], [1.303, 2.472, 14.787], [11.112, 5.493, 18.238], [11.171, 2.979, 18.233], [2.116, 6.413, 14.577], [4.765, 4.325, 13.753], [4.206, 9.844, 14.302], [5.979, 9.449, 18.133], [3.758, 5.476, 16.617], [10.548, 7.96, 15.814], [7.578, 3.676, 16.927], [7.688, 8.067, 18.213], [1.472, 8.155, 15.801], [9.672, 8.781, 16.375], [2.195, 9.592, 17.726]]}, "run_times": ["melt and quench of 2 cells with the learned potential PET-MAD, 64 runs (166 atoms): 3,548 to 6,232 s each on 4 vCPUs (AMD EPYC, Intel Xeon).", "r²SCAN relaxation, 127 runs (166 atoms): 503 to 9,206 s each on 16 vCPUs (AMD EPYC, Intel Xeon).", "HSE06 single point, 4 runs (166 atoms): 653 to 1,732 s each on 16 vCPUs (AMD EPYC, Intel Xeon)."]}